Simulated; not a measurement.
{"material": "amorphous Hf₆₁Al₂₅Zr₉Sc₅ oxide", "family": "amorphous high-κ oxides", "design": {"base": "Hf", "second": "Sc", "second_percent": 5, "third": "Zr", "third_percent": 9, "fourth": "Al", "fourth_percent": 25, "nitrogen": 0}, "nominal_atomic_percent": {"Al": 8.77, "Hf": 21.4, "O": 64.91, "Sc": 1.75, "Zr": 3.16}, "method": "One cell of this glass, which learned potentials quenched from the melt and DFT then relaxed. One cell's values scatter about the glass's. Springs kept the hot anions from pairing. So fast a quench leaves more disorder than a real glass has, and the composition may really crystallise or unmix. VASP then calculated the cells in r²SCAN+rVV10 at one k-point, without spin. A cell counts as relaxed if no force is over 0.15 eV/Å. A learned potential proposes how the ions follow a strain or a field, and directions in which it slides are pinned. That can leave one cell's modulus a fifth too high. The moduli are Voigt's averages, an upper bound. Neighbours are counted within 1.32 times the cation's usual distance to its three nearest anions, and their means are over the cations. The mean bond length averages each kind of bond's median. The formation energy is from the elements' crystals and molecules, whose runs had their own cutoff and k-meshes, with no correction. The electrons' responses are plain r²SCAN's. The spectrum is of independent electrons on a finer mesh, with the empty bands raised by HSE06's shift. Tauc's line is fitted where α is 30,000 to 200,000 per cm, and no gap is given where it ends well below the cells' lowest transitions. The index is at 633 nm, from ε∞ in a finite field, with that spectrum's dispersion.", "check_against_measurements": {"summary": "Against measurements on dense films and bulk glasses of oxides and oxynitrides, this method's mean error, and its root-mean-square error in a change, were: density 1% low and 5% (45 cases); Young's modulus 18% low and 21% (29 cases); index 1% high and 3% (34 cases); dielectric constant κ 3% low and 37% (76 cases); Tauc gap 13% low and 23% (31 cases, and 1 with no value). Over amorphous materials of all sorts, they were 1% high and 2% for 50 bond lengths, and 1% high and 13% for 53 coordination numbers. No formation energy or thermal conductivity was compared.", "properties": {"density": {"bar": "met", "least_change_taken_as_resolved": "12%"}, "Young's modulus": {"bar": "missed, with an error in a change of 21% (23% among films), against a bar of 11% and 64% for predicting no change", "least_change_taken_as_resolved": "26%"}, "refractive index": {"bar": "missed, with an error in a change of 4.1% among films, against a bar of 3.5% and 19% for predicting no change", "least_change_taken_as_resolved": "7%"}, "dielectric constant κ": {"bar": "missed, with an error in a change of 37% (45% among films), against a bar of 15% and 90% for predicting no change", "least_change_taken_as_resolved": "57%"}, "Tauc gap": {"bar": "missed, with an error in a change of 23%, against a bar of 9% and 39% for predicting no change", "least_change_taken_as_resolved": "26%"}, "mean bond length": {"bar": "missed, with an error in a change of 2.7% among films, against a bar of 2% and 22% for predicting no change", "least_change_taken_as_resolved": "4%"}, "mean coordination number": {"bar": "missed, with an error in a change of 13% (15% among films), against a bar of 10% and 69% for predicting no change", "least_change_taken_as_resolved": "17%"}}}, "atoms_in_the_cell": {"Al": 9, "Hf": 21, "O": 65, "Sc": 1, "Zr": 4}, "density_g_per_cm3": 7.658, "youngs_modulus_gpa": 159.3, "mean_coordination": 5.914, "mean_bond_length_angstrom": 2.057, "formation_energy_ev_per_atom": -3.614, "bulk_modulus_gpa": 139.521, "shear_modulus_gpa": 60.815, "failures": [], "structure_from_the_learned_potential": {"cubic_cell_side_angstrom": 10.582, "positions_angstrom": {"Al": [[2.776, 3.909, 2.014], [6.202, 5.223, 7.251], [1.303, 6.961, 4.658], [3.718, 9.881, 6.683], [4.921, 5.854, 2.222], [8.447, 0.206, 7.118], [6.03, 1.428, 2.946], [0.009, 1.905, 7.005], [3.091, 2.278, 7.755]], "Hf": [[0.122, 5.947, 1.589], [8.392, 3.839, 2.364], [4.512, 3.578, 4.961], [5.941, 8.646, 2.052], [0.984, 0.039, 4.695], [2.554, 8.438, 2.052], [2.463, 5.491, 6.918], [9.62, 8.77, 2.2], [3.28, 0.828, 2.413], [7.958, 2.567, 9.588], [4.562, 7.604, 9.418], [4.842, 6.992, 5.032], [7.224, 5.756, 10.268], [1.114, 3.74, 9.807], [0.295, 8.972, 7.146], [4.727, 2.875, 0.027], [8.198, 9.259, 9.971], [10.226, 1.259, 1.837], [8.274, 6.781, 4.896], [1.808, 0.455, 9.94], [5.542, 0.213, 8.85]], "O": [[9.664, 3.741, 9.495], [9.157, 6.08, 6.447], [3.746, 0.831, 9.784], [2.994, 6.599, 8.544], [4.267, 9.12, 8.188], [0.444, 8.421, 5.143], [4.497, 5.436, 6.435], [10.128, 0.231, 6.325], [0.639, 1.932, 0.17], [7.668, 0.982, 5.514], [1.651, 6.799, 2.944], [2.966, 2.388, 1.187], [7.436, 0.524, 9.781], [3.199, 3.391, 9.213], [8.917, 1.748, 7.914], [0.536, 7.986, 1.075], [9.555, 7.04, 3.202], [4.17, 0.959, 7.189], [0.565, 7.108, 7.769], [8.478, 7.102, 9.443], [9.176, 9.491, 8.219], [5.887, 2.285, 9.026], [6.859, 2.851, 3.411], [1.25, 9.384, 8.998], [9.849, 3.28, 6.059], [10.047, 10.324, 3.3], [1.047, 5.317, 5.304], [8.686, 5.481, 1.171], [1.666, 4.702, 0.969], [2.848, 7.076, 5.55], [4.258, 7.396, 2.852], [10.459, 4.301, 2.697], [7.861, 8.509, 1.344], [2.741, 3.851, 3.745], [0.978, 4.511, 7.937], [4.279, 9.715, 1.809], [8.677, 2.289, 1.023], [4.796, 9.068, 5.514], [5.288, 1.51, 1.395], [1.845, 10.311, 1.221], [6.6, 10.361, 3.164], [5.893, 6.709, 0.998], [9.608, 10.209, 0.64], [6.266, 3.669, 6.142], [7.621, 4.643, 8.393], [2.501, 9.808, 3.647], [8.143, 4.835, 4.169], [6.548, 7.829, 3.85], [8.371, 8.773, 5.525], [5.123, 5.223, 3.863], [3.148, 7.729, 0.257], [6.574, 6.597, 6.11], [4.518, 1.693, 3.949], [5.683, 6.065, 8.855], [1.371, 1.79, 8.252], [6.721, 3.853, 0.339], [1.335, 1.573, 3.108], [6.729, 10.181, 7.319], [1.247, 1.848, 5.601], [0.283, 5.868, 10.073], [4.282, 4.53, 1.334], [2.013, 9.919, 6.435], [3.124, 3.463, 6.438], [6.033, 9.003, 10.099], [9.421, 2.372, 3.591]], "Sc": [[1.444, 7.435, 9.62]], "Zr": [[0.681, 3.438, 4.434], [9.669, 5.551, 8.246], [8.004, 2.965, 5.265], [6.74, 9.727, 5.173]]}}, "structure_relaxed_by_dft": {"cubic_cell_side_angstrom": 10.566, "positions_angstrom": {"Al": [[2.772, 3.906, 2.009], [6.191, 5.218, 7.239], [1.294, 6.95, 4.642], [3.709, 9.859, 6.681], [4.907, 5.854, 2.208], [8.429, 0.19, 7.093], [6.028, 1.425, 2.949], [0.002, 1.902, 6.998], [3.065, 2.281, 7.714]], "Hf": [[0.11, 5.933, 1.582], [8.369, 3.828, 2.369], [4.51, 3.572, 4.943], [5.929, 8.643, 2.037], [0.986, 0.037, 4.689], [2.538, 8.435, 2.052], [2.452, 5.502, 6.912], [9.602, 8.761, 2.198], [3.283, 0.83, 2.402], [7.952, 2.548, 9.582], [4.561, 7.587, 9.423], [4.83, 6.982, 5.022], [7.219, 5.74, 10.251], [1.116, 3.734, 9.795], [0.281, 8.949, 7.128], [4.718, 2.874, 0.025], [8.189, 9.238, 9.959], [10.228, 1.26, 1.838], [8.264, 6.773, 4.88], [1.812, 0.456, 9.915], [5.536, 0.214, 8.846]], "O": [[9.651, 3.728, 9.488], [9.165, 6.1, 6.432], [3.757, 0.815, 9.806], [3.002, 6.58, 8.549], [4.256, 9.103, 8.188], [0.438, 8.415, 5.121], [4.485, 5.44, 6.425], [10.112, 0.23, 6.314], [0.642, 1.928, 0.17], [7.652, 0.977, 5.498], [1.653, 6.783, 2.934], [2.958, 2.389, 1.18], [7.431, 0.522, 9.77], [3.192, 3.37, 9.189], [8.893, 1.741, 7.891], [0.529, 7.97, 1.069], [9.557, 7.029, 3.2], [4.147, 0.955, 7.191], [0.593, 7.084, 7.747], [8.48, 7.091, 9.436], [9.149, 9.473, 8.204], [5.885, 2.286, 9.014], [6.838, 2.854, 3.431], [1.233, 9.375, 8.977], [9.838, 3.293, 6.066], [10.042, 10.311, 3.295], [1.043, 5.312, 5.287], [8.663, 5.474, 1.182], [1.661, 4.692, 0.971], [2.837, 7.071, 5.534], [4.256, 7.396, 2.843], [10.445, 4.278, 2.684], [7.846, 8.48, 1.343], [2.745, 3.846, 3.737], [0.979, 4.494, 7.918], [4.268, 9.71, 1.791], [8.666, 2.278, 1.031], [4.781, 9.048, 5.509], [5.283, 1.523, 1.404], [1.828, 10.308, 1.217], [6.595, 10.344, 3.147], [5.864, 6.702, 0.964], [9.592, 10.19, 0.644], [6.247, 3.664, 6.144], [7.615, 4.643, 8.376], [2.502, 9.789, 3.64], [8.149, 4.822, 4.175], [6.544, 7.82, 3.846], [8.365, 8.773, 5.536], [5.122, 5.222, 3.847], [3.137, 7.731, 0.261], [6.571, 6.577, 6.091], [4.512, 1.68, 3.953], [5.68, 6.057, 8.832], [1.362, 1.784, 8.241], [6.713, 3.848, 0.342], [1.342, 1.577, 3.11], [6.707, 10.17, 7.303], [1.244, 1.846, 5.603], [0.292, 5.851, 10.052], [4.276, 4.526, 1.323], [2.005, 9.896, 6.426], [3.115, 3.471, 6.415], [6.03, 8.996, 10.093], [9.402, 2.364, 3.597]], "Sc": [[1.446, 7.431, 9.609]], "Zr": [[0.682, 3.439, 4.432], [9.662, 5.529, 8.224], [7.995, 2.959, 5.28], [6.723, 9.706, 5.161]]}}, "run_times": ["melt and quench on the learned potential PET-MAD-S 1.6 (with VASP's single points, to correct its pressure), 6 runs (97 to 102 atoms): 5,771 to 10,113 s each on 4 vCPUs (AMD EPYC).", "r²SCAN+rVV10 relaxation in VASP, 6 runs (97 to 102 atoms): 307 to 1,034 s each on 16 vCPUs (AMD EPYC).", "r²SCAN response to a field in VASP, 4 runs (97 to 102 atoms): 1,002 to 2,193 s each on 16 vCPUs (AMD EPYC, Intel Xeon).", "r²SCAN+rVV10 force constants in VASP, 4 runs (97 to 102 atoms): 335 to 822 s each on 16 vCPUs (AMD EPYC, Intel Xeon).", "r²SCAN+rVV10 elastic constants in VASP, 6 runs (97 to 102 atoms): 684 to 1,364 s each on 16 vCPUs (AMD EPYC, Intel Xeon).", "HSE06 levels in VASP, 4 runs (97 to 102 atoms): 135 to 341 s each on 16 vCPUs (AMD EPYC, Intel Xeon).", "r²SCAN optical spectrum in VASP, 4 runs (97 to 102 atoms): 370 to 982 s each on 16 vCPUs (AMD EPYC)."]}